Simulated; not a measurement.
{"formula": "Y3ZnSn3", "space_group": "C2/m", "property": "orbital make-up of the electronic states", "method": {"name": "r²SCAN, with Löwdin's projections of the states", "program": "our DFT code", "known_error": "In our tests on 61 crystals, our DFT code and VASP agreed within 0.05 eV on a centre and 1 point on a share nine times in ten, but another choice of orbitals often changes a share by 10 to 60% of itself, and typically moves a centre by 0.1 eV, or by 0.3 for an early metal's d and 0.7 for a metal's p."}, "notes": ["Our DFT code projects the states on free atoms' orbitals, made orthogonal by Löwdin's method, and our own script averages over energy, so counts and shares are approximate.", "A shell's centre is the mean energy of the middle 80% of its filled states, over all its element's atoms, and its marks are the means around their 10% and 90% points. Its count includes its share of the bonds, so a formally empty shell has one too.", "In our tests against measurement (in arXiv:1505.05245 and arXiv:2007.11150), r²SCAN put the d states of Zn and Cd 1.6 to 3.2 eV too high.", "Energies are from the Fermi level, and states are counted down to −17 eV. A shell may have gaps between its marks, so its centre is a mean and needn't be a level. Weight in a distant band can pull a mark far out, and the centre too.", "Densities of states are of both spins, and are converged to about 5%, except beside narrow peaks and in dips. Those at the Fermi level are averaged over about 0.1 eV, so beside a steep edge they take in its tail.", "The rest of the states lies in shells that aren't named, such as most elements' outer s, or in no orbital, as between the atoms. Most metals' empty p shells aren't projected on, so their neighbours' counts and shares take in part of that weight.", "The d shell of Y is wide enough to take in part of the neighbours' states, so its weight in the filled states and at the Fermi level can be too high.", "These states are calculated without spin–orbit coupling, which would split Sn 5p."], "caution": "The crystal's structure or ground state is in some doubt; see the notes after the results.", "structure": {"cell": {"a": 11.375, "b": 4.427, "c": 14.907, "beta": 108.55}, "sites": [["Y", "4i", 0.0165, 0, 0.3805], ["Y", "4i", 0.1013, 0, 0.9219], ["Y", "4i", 0.2343, 0, 0.2309], ["Zn", "4i", 0.2783, 0, 0.6198], ["Sn", "4i", 0.3522, 0, 0.4545], ["Sn", "4i", 0.3734, 0, 0.9235], ["Sn", "4i", 0.49, 0, 0.77]], "relaxed_in": "r²SCAN", "starting_structure": "a calculated one from the Alexandria database"}, "values": {"filled_shells": {"Y 4d": {"electrons_per_atom": 2.2, "centre_eV": -1.96, "lower_mark_eV": -6.5, "upper_mark_eV": -0.3}, "Zn 3d": {"electrons_per_atom": 9.9, "centre_eV": -7.76, "lower_mark_eV": -8.1, "upper_mark_eV": -7.5}, "Sn 5s": {"electrons_per_atom": 1.4, "centre_eV": -7.76, "lower_mark_eV": -9.4, "upper_mark_eV": -4.3}, "Sn 5p": {"electrons_per_atom": 3.1, "centre_eV": -2.62, "lower_mark_eV": -5.7, "upper_mark_eV": -0.9}}, "states_at_the_fermi_level_per_eV_per_atom": 0.47, "mean_states_per_eV_per_atom_in_ranges_from_the_fermi_level": {"−1.5 to 0 eV": 0.5, "−0.3 to 0 eV": 0.48, "0 to 0.3 eV": 0.52, "0 to 1.5 eV": 0.46}, "shares_at_the_fermi_level_percent": {"Y 4d": 68, "Sn 5p": 22, "Sn 5s": 2, "the rest": 8}, "states_at_the_fermi_level_per_eV_per_atom_of_its_element": {"Y 4d": 0.75, "Zn 3d": 0.013, "Sn 5s": 0.017, "Sn 5p": 0.24}}, "ground_state": {"method": "r²SCAN", "program": "our DFT code", "energy_above_hull_meV_per_atom": 44, "magnetic_order": "ferromagnetic", "kind_of_order_is_decided_in_this_method": false}, "notes_on_the_results": {"notes": ["Within 1.5 eV of the Fermi level the density of states, per eV and atom and averaged over about 0.1 eV, is highest (0.63) at −0.50 eV. Within 1.5 eV of the Fermi level it is lowest (0.30) at +0.65 eV.", "The remaining notes are on the crystal's structure and ground state.", "The magnetic order is undecided, since the lowest states are too close to rank with confidence. DFT often gives a metal weak moments that the real one lacks, so this one's may not be real."]}, "run_times": {"this_property": ["Our DFT code, r²SCAN single point with density of states (14 atoms, 9×9×9 k-mesh, 16×16×16 k-mesh for the density of states, spin-polarised): 9.9 min on 16 vCPUs (AMD EPYC)."]}}